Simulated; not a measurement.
{"formula": "ZnGeF4", "space_group": "P-1", "property": "phonon spectrum", "method": {"name": "harmonic phonons by finite displacements in r²SCAN+rVV10", "program": "The DFT code for the forces and phonopy 4.13 for the interpolation, with our own scripts for the force constants and sums", "known_error": "In our tests of r²SCAN on insulators without moments, the highest optical frequency at Γ, without any longitudinal shift, was typically 1.3% from the measured one (91 crystals) and the entropy at 298 K 1.2% (62), with nine in ten within about 6 and 4%, but one soft polar mode was 30% too low."}, "notes": ["The force constants are from frozen waves at 8 distinct wavevectors, on a superlattice that is at least 9 Å across.", "The LO–TO splitting is from Born charges and ε∞ found by perturbation theory with r²SCAN.", "The optical frequencies at Γ are without the shift of the longitudinal modes.", "The sums over the modes are given whether or not the crystal survives to each temperature, and leave out anharmonicity and thermal expansion.", "An instability between the calculated wavevectors could be missed, as could a weak one to a uniform strain.", "The Debye temperature is that of a Debye spectrum with the same mean frequency, and can lie far from the usual one, which rests on the sound waves.", "The dispersion's lines are in the reciprocal axes of the conventional cell, and run from Γ up to the wave that doubles the primitive cell. A point with * is interpolated, which is least sure for the lowest branches, and can make a real mode imaginary. At ζ = 0 the longitudinal modes have their shift for that direction. On a superlattice under 10 Å across, a low mode with * can be off by half or more, as one was in our test of HfVGe. Here the interpolation may well make the lowest modes too soft.", "Wavevectors q are in the reciprocal axes of the conventional cell.", "The remaining notes are on the crystal's structure and ground state.", "The gap of a halide in r²SCAN+rVV10 is typically 25 to 35% too narrow, by our tests."], "caution": "Some of these results are doubtful; see the notes after them.", "structure": {"cell": {"a": 4.993, "b": 5.14, "c": 7.16, "alpha": 68.87, "beta": 66.49, "gamma": 85.5}, "sites": [["Zn", "1a", 0, 0, 0], ["Zn", "1e", 0.5, 0.5, 0], ["Ge", "2i", 0.2126, 0.7075, 0.5902], ["F", "2i", -0.0219, 1.0226, 0.287], ["F", "2i", 0.1668, 0.4464, 0.3099], ["F", "2i", 0.2179, 0.4126, 0.8584], ["F", "2i", 0.3863, 0.8674, 0.9058]], "relaxed_in": "r²SCAN+rVV10", "starting_structure": "a calculated one from the Alexandria database"}, "values": {"has_imaginary_modes": false, "highest_frequency_cm-1": 603, "optical_frequencies_at_gamma_cm-1": [78, 86, 91, 102, 108, 108, 113, 122, 148, 155, 166, 179, 183, 197, 226, 238, 240, 246, 270, 270, 296, 302, 314, 317, 337, 362, 393, 397, 400, 492, 504, 520, 549], "highest_longitudinal_frequency_at_gamma_cm-1": 603, "frequencies_at_zone_boundary_cm-1": {"q = (0, 0, 1/2)": [38, 52, 56, 67, 83, 86, 90, 97, 99, 121, 144, 144, 154, 186, 189, 197, 207, 218, 225, 232, 243, 263, 294, 304, 309, 324, 326, 350, 368, 393, 407, 425, 511, 517, 535, 548], "q = (1/2, 1/2, 1/2)": [45, 56, 72, 80, 86, 93, 93, 110, 115, 139, 139, 146, 148, 158, 192, 196, 210, 212, 218, 245, 246, 256, 276, 301, 302, 310, 320, 353, 363, 406, 413, 444, 484, 519, 539, 546], "q = (0, 1/2, 1/2)": [49, 55, 66, 68, 91, 102, 103, 106, 115, 120, 137, 148, 155, 168, 177, 190, 196, 203, 239, 241, 258, 288, 290, 292, 296, 305, 321, 337, 370, 375, 409, 451, 484, 488, 546, 570], "q = (1/2, 1/2, 0)": [49, 58, 64, 74, 83, 90, 101, 106, 112, 137, 144, 148, 161, 169, 172, 184, 190, 206, 239, 245, 260, 272, 280, 286, 304, 324, 326, 336, 348, 402, 436, 439, 486, 495, 546, 556], "q = (0, 1/2, 0)": [54, 60, 70, 76, 86, 87, 96, 105, 112, 121, 134, 151, 161, 177, 183, 186, 212, 219, 219, 253, 265, 280, 284, 292, 300, 314, 324, 339, 357, 365, 428, 440, 492, 496, 546, 565], "q = (1/2, 0, 1/2)": [54, 66, 69, 74, 76, 97, 102, 110, 114, 132, 137, 145, 155, 156, 184, 184, 194, 222, 225, 232, 271, 278, 287, 301, 302, 312, 317, 350, 358, 389, 408, 412, 465, 544, 544, 563], "q = (1/2, 0, 0)": [55, 58, 73, 79, 87, 99, 105, 110, 115, 120, 134, 144, 154, 163, 173, 181, 196, 205, 236, 258, 264, 270, 279, 292, 310, 326, 332, 349, 359, 362, 404, 415, 481, 501, 564, 576]}, "dispersion_cm-1": {"(ζ, 0, 0)": {"ζ = 0": [0, 0, 0, 79, 91, 93, 102, 108, 110, 113, 127, 148, 161, 166, 182, 197, 199, 228, 238, 241, 246, 270, 273, 300, 302, 314, 334, 345, 362, 397, 397, 406, 504, 520, 528, 593], "ζ = 1/4*": [38, 42, 63, 76, 84, 93, 99, 108, 114, 115, 130, 144, 165, 168, 177, 188, 192, 217, 237, 249, 253, 269, 280, 293, 311, 319, 332, 345, 361, 381, 400, 412, 485, 513, 547, 587], "ζ = 1/2": [55, 58, 73, 79, 87, 99, 105, 110, 115, 120, 134, 144, 154, 163, 173, 181, 196, 205, 236, 258, 264, 270, 279, 292, 310, 326, 332, 349, 359, 362, 404, 415, 481, 501, 564, 576]}, "(0, ζ, 0)": {"ζ = 0": [0, 0, 0, 78, 86, 91, 102, 108, 113, 117, 141, 148, 155, 166, 182, 197, 198, 227, 238, 240, 246, 270, 276, 302, 306, 314, 317, 358, 362, 393, 397, 461, 496, 504, 520, 577], "ζ = 1/4*": [33, 42, 62, 77, 83, 91, 97, 101, 111, 127, 133, 153, 156, 169, 177, 194, 202, 222, 234, 245, 260, 274, 279, 293, 299, 313, 324, 352, 361, 373, 414, 457, 492, 499, 532, 574], "ζ = 1/2": [54, 60, 70, 76, 86, 87, 96, 105, 112, 121, 134, 151, 161, 177, 183, 186, 212, 219, 219, 253, 265, 280, 284, 292, 300, 314, 324, 339, 357, 365, 428, 440, 492, 496, 546, 565]}, "(0, 0, ζ)": {"ζ = 0": [0, 0, 0, 81, 90, 91, 102, 108, 109, 113, 134, 148, 156, 166, 182, 196, 197, 231, 238, 240, 246, 270, 296, 302, 310, 314, 317, 362, 369, 397, 399, 422, 504, 520, 538, 549], "ζ = 1/4*": [24, 33, 37, 76, 87, 92, 93, 98, 107, 119, 139, 145, 156, 177, 185, 195, 200, 227, 231, 237, 245, 267, 294, 303, 310, 319, 323, 355, 369, 394, 404, 423, 507, 519, 537, 549], "ζ = 1/2": [38, 52, 56, 67, 83, 86, 90, 97, 99, 121, 144, 144, 154, 186, 189, 197, 207, 218, 225, 232, 243, 263, 294, 304, 309, 324, 326, 350, 368, 393, 407, 425, 511, 517, 535, 548]}}, "density_of_states": {"bin_width_cm-1": 40, "percent_of_modes": [1, 10, 14, 11, 10, 8, 8, 10, 7, 4, 4, 2, 4, 4, 2, 0]}, "mean_frequency_cm-1": 245, "mean_frequency_by_element_cm-1": {"Zn": 177, "Ge": 173, "F": 280}, "debye_temperature_of_the_mean_frequency_K": 470, "widest_gap_cm-1": 0, "zero_point_energy_meV_per_atom": 45.5, "vibrational_free_energy_meV_per_atom": {"50 K": 45, "100 K": 42, "200 K": 27, "298 K": 3, "600 K": -112, "1000 K": -322}, "vibrational_entropy_J_per_K_mol_atoms": {"50 K": 3.0, "100 K": 8.9, "200 K": 19.6, "298 K": 27.8, "600 K": 43.9, "1000 K": 56.3}, "isochoric_heat_capacity_J_per_K_mol_atoms": {"50 K": 5.5, "100 K": 11.9, "200 K": 18.9, "298 K": 21.7, "600 K": 24.0, "1000 K": 24.6}, "isochoric_specific_heat_at_298_K_J_per_g_K": 0.608, "mean_on_site_force_constant_N_per_m": {"Zn": 179, "Ge": 206, "F": 109}, "rms_displacement_along_one_axis_at_298_K_Å": null, "rms_displacement_along_one_axis_at_0_K_Å": null, "rms_displacement_by_axis_at_298_K_Å": null}, "ground_state": {"method": "r²SCAN+rVV10", "program": "dft", "energy_above_hull_meV_per_atom": 76, "magnetic_order": "none"}, "notes_on_the_results": {"notes": ["No mode is imaginary at the wavevectors that were calculated. Between them the interpolation dips to 12i cm⁻¹ in a few modes, which is probably its own error. Calculated directly at q = (1/8, 1/4, 3/8), where it gave 11i, the lowest mode is 27 cm⁻¹.", "The zone's boundary is listed only where a wave doubles the cell. The softest mode there has 45% of its kinetic energy on F, 41% on Zn and 14% on Ge. F moves furthest.", "The spectrum has no gap wider than 6 cm⁻¹.", "The displacements are unsettled and may be far off, and the sums at 50 to 200 K are less sure than the rest, since they rest on the longest waves, which the interpolation makes too soft."]}, "run_times": {"this_property": ["r²SCAN+rVV10 single point, 44 runs (12 atoms, 96 k-points): 13 to 17 s each on 4 vCPUs (AMD EPYC), summing to 11 min.", "r²SCAN+rVV10 single point, 153 runs: from 6 s (24 atoms, 48 k-points) to 49 s (96 atoms, 12 k-points) on 16 vCPUs (AMD EPYC), summing to 36 min.", "r²SCAN DFPT permittivity and Born charges with their ground state (12 atoms, 72 k-points, further k-points of its own for the field's response): 15 s on 16 vCPUs (AMD EPYC).", "phonopy, phonon spectrum and thermal properties from given force constants (12 atoms): 6 s on 4 vCPUs (AMD EPYC).", "phonopy, phonon density of states from given force constants (12 atoms): 3 s on 4 vCPUs (AMD EPYC).", "phonopy, phonon dispersion from given force constants (12 atoms): 1 s on 4 vCPUs (AMD EPYC).", "Together these used 11 vCPU-hours."]}}